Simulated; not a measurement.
{"formula": "Sc7CBr12", "space_group": "R3", "property": "pair of antisites", "of": {"defect": "Br and C on each other's sites", "charge": 0}, "method": {"name": "r²SCAN+rVV10 supercell, relaxed in a fixed cell", "program": "dft", "known_error": "It wasn't checked against measurement; in our tests larger cells changed it by up to 0.52 eV, and may change it by more where the two atoms aren't neighbours or leave their sites."}, "notes": ["Only the neutral defect was calculated, though in a crystal with a gap a charged one may cost less.", "An element's sites are numbered in the order in which the structure lists them.", "The remaining notes are on the crystal's structure and ground state.", "r²SCAN+rVV10 can choose the wrong magnetic order, or give one to a crystal that really has none."], "caution": "Some of these results are doubtful; see the notes after them.", "values": {"energy_to_exchange_two_nearby_atoms_eV": null}, "structure": {"cell": {"a": 13.612, "c": 9.176}, "sites": [["Sc", "3a", 0, 0, 0], ["Sc", "9b", 0.0425, 0.8914, 0.3304], ["Sc", "9b", 0.1562, 0.0442, 0.6136], ["C", "3a", 0, 0, 0.4794], ["Br", "9b", 0.0239, 0.4384, 0.1393], ["Br", "9b", 0.0506, 0.8741, 0.8114], ["Br", "9b", 0.102, 0.7444, 0.1444], ["Br", "9b", 0.1892, 0.0542, 0.1426]], "relaxed_in": "r²SCAN+rVV10", "starting_structure": "a calculated one from the Materials Project"}, "ground_state": {"method": "r²SCAN+rVV10", "program": "dft", "energy_above_hull_meV_per_atom": 0, "magnetic_order": "antiferromagnetic", "kind_of_order_is_decided_in_this_method": false}, "notes_on_the_results": {"notes": ["Those differ slightly, which adds to the error of any difference between the runs, and can by itself fail a check.", "Its energy isn't settled. It changes the moments of atoms over 5.2 Å away by up to 0.5 μB, so the supercell has left the crystal's magnetic state. In a supercell of 160 atoms that repeats every 16.4 Å, the calculation gave 4.43 eV for the exchange of Br4–C (3.86 Å). The cell's net moment changed by 8.00 μB. A lone swap's energy in this crystal may be very different, so nothing here counts as a value. A learned potential (PET-OMat) gave DFT its first guess.", "The remaining notes are on the crystal's structure and ground state.", "The magnetic order is undecided, since the lowest states are too close to rank with confidence.", "In its magnetic order, a distortion shifts atoms by up to 0.02 Å, which is averaged out in the structure that is given.", "In r²SCAN+rVV10, a gap as narrow as this crystal's is often half the real one, or less."]}, "run_times": {"this_property": ["Choice of a supercell: 1 s on 16 vCPUs (AMD EPYC).", "The learned potential PET-OMat, relaxations of a supercell with an antisite pair (160 atoms, 61 defect positions): 3.9 min on 16 vCPUs (Intel Xeon).", "r²SCAN+rVV10 relaxation in a fixed cell, 65 runs (160 atoms, 4 k-points, spin-polarised): from 3.7 min (4 steps) to 22 min (23 steps) on 16 vCPUs (AMD EPYC), summing to 8.7 h.", "r²SCAN+rVV10 single point, 87 runs (spin-polarised): from 46 s (80 atoms, 8 k-points) to 10 min (160 atoms, 18 k-points) on 16 vCPUs (AMD EPYC), summing to 4.8 h.", "r²SCAN+rVV10 single point, 9 runs (160 atoms, 18 k-points, spin-polarised): 5.4 to 7.9 min each on 32 vCPUs (AMD EPYC), summing to 62 min.", "r²SCAN+rVV10 relaxation in a fixed cell, 9 runs (160 atoms, 4 k-points, spin-polarised): from 3.0 h to 4.4 h (both of those: 7 steps) on 16 vCPUs (AMD EPYC), summing to 32 h.", "Together these used 764 vCPU-hours.", "Its runs, timed or not, include those on the perfect crystal."]}}